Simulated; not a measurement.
{"formula": "Li2V(AsO4)(CO3)", "space_group": "P2_1/m", "property": "magnetic ground state among collinear orders", "method": {"name": "r²SCAN", "program": "dft", "known_error": "On insulators without a U in our tests, it told rightly whether a magnet has a net moment or is an antiferromagnet in 124 of 135, missed measured ordered moments by 0.4 μB on average, and gave an order to 9 of 22 that really have none. Its competing phases and elements may have used any of our builds. Put on one zero, their energies agreed within 0.13 meV per atom in nine of ten, but about one magnetic run in fifty ended in another state."}, "notes": ["The moments are spins alone, and a site's is that within a sphere whose radius is about 0.4 of its atom's shortest bond."], "caution": "Some of these results are doubtful; see the notes after them.", "structure": {"cell": {"a": 5.007, "b": 6.481, "c": 8.586, "beta": 93.56}, "sites": [["Li", "4f", 0.2197, 0.0066, 0.2908], ["V", "2e", 0.7984, 0.25, 0.1667], ["C", "2e", 0.7305, 0.25, 0.4472], ["As", "2e", 0.2855, 0.25, 0.9167], ["O", "2e", 0.1652, 0.25, 0.0972], ["O", "2e", 0.5333, 0.25, 0.3382], ["O", "2e", 0.6218, 0.25, 0.9426], ["O", "2e", 0.6914, 0.25, 0.5899], ["O", "2e", 0.9669, 0.25, 0.3927], ["O", "4f", 0.1712, 0.0466, 0.8105]], "relaxed_in": "r²SCAN", "starting_structure": "a calculated one from the Materials Project"}, "values": {"magnetic_order": "antiferromagnetic", "kind_of_order_is_decided_in_this_method": true, "net_moment_μB_per_formula_unit": 0.0, "site_moments_μB": {"V": [1.48, -1.48]}, "list_of_orders": [{"order": "the ground state's order (spins opposed in all of the V–V pairs at 4.85 Å, all at 5.01 Å and none at 6.78 Å)", "energy_meV_per_magnetic_atom": -4.4}, {"order": "spins opposed in all of the V–V pairs at 4.85 Å, all at 5.01 Å and all at 6.78 Å", "energy_meV_per_magnetic_atom": -4.4}, {"order": "spins opposed in half of the V–V pairs at 4.85 Å, all at 5.01 Å and half at 6.78 Å", "energy_meV_per_magnetic_atom": -4.1}, {"order": "spins opposed in all of the V–V pairs at 4.85 Å, none at 5.01 Å and none at 6.78 Å", "energy_meV_per_magnetic_atom": -2.8}, {"order": "parallel spins", "energy_meV_per_magnetic_atom": 0}]}, "ground_state": {"method": "r²SCAN", "program": "dft", "energy_above_hull_meV_per_atom": 80}, "notes_on_the_results": {"notes": ["By their coarse meshes of k-points, the list's energies can be several meV off.", "Spins are opposed in all of the V–V pairs at 4.85 Å and in all at 5.01 Å. The spins form (1 0 −1) layers 1.2 to 3.3 Å apart, two up and two down.", "This is the lowest state found from 11 collinear starts. The list's distances and energies, per V, are from rougher runs with fewer k-points, on the structure relaxed from parallel spins. With the full k-points, and relaxed only where that promised a gain, this state lies 4.4 meV per V below parallel spins. Relaxing this order promised next to no gain, so its structure is the one to which the parallel start relaxed. The list leaves out further states, from −2.8 up.", "Without a U, the gap in r²SCAN of a compound with moments on an open d shell can be several times too narrow."]}}